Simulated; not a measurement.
{"formula": "Gd4CoCd", "space_group": "F-43m", "property": "orbital make-up of the electronic states", "method": {"name": "r²SCAN, with Löwdin's projections of the states", "program": "our DFT code", "known_error": "In our tests on 61 crystals, our DFT code and VASP agreed within 0.05 eV on a centre and 1 point on a share nine times in ten, but another choice of orbitals often changes a share by 10 to 60% of itself, and typically moves a centre by 0.1 eV, or by 0.3 for an early metal's d and 0.7 for a metal's p."}, "notes": ["Our DFT code projects the states on free atoms' orbitals, made orthogonal by Löwdin's method, and our own script averages over energy, so counts and shares are approximate.", "A shell's centre is the mean energy of the middle 80% of its filled states, over all its element's atoms, and its marks are the means around their 10% and 90% points. Its count includes its share of the bonds, so a formally empty shell has one too.", "In our tests against measurement (in arXiv:1505.05245 and arXiv:2007.11150), r²SCAN put the d states of Zn and Cd 1.6 to 3.2 eV too high.", "r²SCAN puts Gd's filled 4f states about 3 eV too high, and its empty ones too low.", "Energies are from the Fermi level, and states are counted down to −12 eV, or −17 for Gd 5d and Cd 4d. A shell may have gaps between its marks, so its centre is a mean and needn't be a level. Weight in a distant band can pull a mark far out, and the centre too.", "Densities of states are of both spins, and are converged to about 5%, except beside narrow peaks and in dips. Those at the Fermi level are averaged over about 0.1 eV, so beside a steep edge they take in its tail.", "The rest of the states lies in shells that aren't named, such as most elements' outer s, or in no orbital, as between the atoms. Most metals' empty p shells aren't projected on, so their neighbours' counts and shares take in part of that weight.", "The d shell of Gd is wide enough to take in part of the neighbours' states, so its weight in the filled states and at the Fermi level can be too high.", "These states are calculated without spin–orbit coupling, which would split Gd 4f.", "The remaining notes are on the crystal's structure and ground state.", "r²SCAN can give a metal moments that are too large, or that the real one lacks, and can choose the wrong order."], "caution": "The crystal's structure or ground state is in some doubt; see the notes after the results.", "values": {"filled_shells": {"Gd 5d": {"electrons_per_atom": 2.3, "centre_eV": -1.45, "lower_mark_eV": -3.2, "upper_mark_eV": -0.3}, "Gd 4f": {"electrons_per_atom": 7.0, "centre_eV": -5.41, "lower_mark_eV": -5.7, "upper_mark_eV": -5.2}, "Co 3d": {"electrons_per_atom": 7.9, "centre_eV": -1.84, "lower_mark_eV": -2.5, "upper_mark_eV": -0.8}, "Cd 4d": {"electrons_per_atom": 9.9, "centre_eV": -8.83, "lower_mark_eV": -9.2, "upper_mark_eV": -8.5}}, "states_at_the_fermi_level_per_eV_per_atom": 0.66, "mean_states_per_eV_per_atom_in_ranges_from_the_fermi_level": {"−1.5 to 0 eV": 1.03, "−0.3 to 0 eV": 0.67, "0 to 0.3 eV": 0.77, "0 to 1.5 eV": 1.38}, "shares_at_the_fermi_level_percent": {"Gd 5d": 67, "Co 3d": 9, "Gd 4f": 3, "the rest": 21}, "states_at_the_fermi_level_per_eV_per_atom_of_its_element": {"Gd 5d": 0.66, "Gd 4f": 0.028, "Co 3d": 0.36, "Cd 4d": 0.009}}, "structure": {"cell": {"a": 13.612}, "sites": [["Gd", "16e", 0.0963, 0.0963, 0.0963], ["Gd", "24f", 0.3123, 0, 0], ["Gd", "24g", 0.5598, 0.25, 0.25], ["Co", "16e", 0.8894, 0.8894, 0.8894], ["Cd", "16e", 0.3293, 0.3293, 0.3293]], "relaxed_in": "r²SCAN", "starting_structure": "a calculated one from the Open Quantum Materials Database"}, "ground_state": {"method": "r²SCAN", "program": "our DFT code", "energy_above_hull_meV_per_atom": 0, "magnetic_order": "antiferromagnetic"}, "notes_on_the_results": {"notes": ["Within 1.5 eV of the Fermi level the density of states, per eV and atom and averaged over about 0.1 eV, is highest (6.53) at the upper end of that range. Within 1.5 eV of the Fermi level it is lowest (0.58) at −0.10 eV.", "The remaining notes are on the crystal's structure and ground state.", "In its magnetic order, a distortion strains the crystal by up to 0.8% and shifts atoms by up to 0.05 Å, which is averaged out in the structure that is given."]}, "run_times": {"this_property": ["Our DFT code, r²SCAN single point with density of states (48 atoms, 5×5×5 k-mesh, 8×8×8 k-mesh for the density of states, spin-polarised): 2.1 h on 16 vCPUs (AMD EPYC)."]}}